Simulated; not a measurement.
{"formula": "RhH2F6", "space_group": "C2/c", "property": "effective masses", "method": {"name": "r²SCAN+rVV10 without spin–orbit coupling or phonons, as the bare bands' conductivity masses, averaged over each edge's carriers at 300 K", "program": "The DFT code and BoltzTraP2 26.3.1"}, "notes": ["A carrier's mass is the harmonic mean over directions.", "The distance to the next band is the least at one k-point, among the states within 0.1 eV of the edge.", "A density-of-states mass is that of one band with both spins which would hold as many carriers.", "The moments are held in their order, which a real crystal may have lost at 300 K. Another order, even of nearly the same energy, can halve or double a heavy mass.", "Values are capped at 50 mₑ. A heavier mass is only rough, and the interpolation's noise can make it far too light.", "Coordinates of k are in the reciprocal axes of the conventional cell.", "The remaining notes are on the crystal's structure and ground state.", "Without a U, the gap in r²SCAN+rVV10 of a compound with moments on an open d shell can be several times too narrow.", "r²SCAN+rVV10 can choose the wrong magnetic order, or give one to a crystal that really has none."], "caution": "Some of these results are doubtful; see the notes after them.", "structure": {"cell": {"a": 9.557, "b": 8.408, "c": 5.04, "beta": 97.51}, "sites": [["Rh", "4e", 0, 0.0965, 0.25], ["H", "8f", 0.1336, 0.4762, 0.803], ["F", "8f", 0.1081, 0.081, 0.6112], ["F", "8f", 0.1178, 0.2421, 0.1254], ["F", "8f", 0.1365, 0.4354, 0.6296]], "relaxed_in": "r²SCAN+rVV10", "starting_structure": "a calculated one from the Alexandria database"}, "values": {"electron_mass_mₑ": 36, "electron_masses_by_direction_mₑ": {"at 21° from c": 22, "along [101]": "over 50", "along b": "over 50"}, "electron_density_of_states_mass_mₑ": 13, "effective_density_of_conduction_states_at_300_K_per_cm3": 1.1e+21, "conduction_bottom_at": "zone-boundary point k = (1, 0, 0)", "distance_to_the_next_conduction_band_of_its_spin_eV": 0.0, "distance_to_the_conduction_bottom_of_the_other_spin_eV": 1.45, "hole_mass_mₑ": 26, "hole_masses_by_direction_mₑ": {"at 4° from the normal to the ab plane": 11, "at 4° from a": "over 50", "along b": "over 50"}, "hole_density_of_states_mass_mₑ": 15, "effective_density_of_valence_states_at_300_K_per_cm3": 1.5e+21, "valence_top_at": "near k = (0.59, 0, −0.45)", "distance_to_the_next_valence_band_of_its_spin_eV": 0.0, "distance_to_the_valence_top_of_the_other_spin_eV": 0.28}, "ground_state": {"method": "r²SCAN+rVV10", "program": "dft", "energy_above_hull_meV_per_atom": 51, "magnetic_order": "ferromagnetic", "kind_of_order_is_decided_in_this_method": false}, "notes_on_the_results": {"notes": ["Electrons, whose edge lies at the zone-boundary point k = (1, 0, 0): 21.9 mₑ at 21° from c, 54 along [101] and 55 along b, with a harmonic mean of 36.3. Their density-of-states mass, that of one band with both spins which would hold as many carriers as all their valleys do, is 12.7 mₑ. At the edge's own wavevector, the next band of its spin lies 0.18 eV higher. Among the states within 0.1 eV of the edge, that vertical distance falls to zero. The other spin's edge lies about 1.45 eV higher.", "Holes, whose edge lies at a point near k = (0.59, 0, −0.45): 11.2 mₑ at 4° from the normal to the ab plane, 58 at 4° from a and 130 along b, with a harmonic mean of 26.3. Their density-of-states mass, that of one band with both spins which would hold as many carriers as all their valleys do, is 15.4 mₑ. At the edge's own wavevector, the next band of its spin lies 0.08 eV lower. Among the states within 0.1 eV of the edge, that vertical distance falls to zero. The other spin's edge lies about 0.28 eV lower.", "HSE06 puts the valence top at zone-boundary point k = (1, 0, 0), so the holes' masses may differ from these.", "The gap of these bands, 0.78 eV, is well under HSE06's, 2.50, so their edges may be other states than the real ones, or have other shapes.", "The remaining notes are on the crystal's structure and ground state.", "The magnetic order is undecided, since the lowest states are too close to rank with confidence.", "The ground state leaves out spin–orbit coupling, which is strong on Rh, and can change or remove the moments, and with them the order and any gap."], "on_the_method": {"known_error": "We have no test on magnets or on bands as narrow as its electrons' and holes', whose masses depend strongly on the functional, and whose real carriers often hop as small polarons."}}, "run_times": {"this_property": ["r²SCAN+rVV10 single point with band energies, 6 runs (18 atoms, 192 k-points, spin-polarised): from 10 s (bands at 78 k-points) to 71 s (bands at 320 k-points) on 16 vCPUs, summing to 2.8 min.", "BoltzTraP2, band interpolation and Boltzmann transport (18 atoms, 10 bands, 419 irreducible k-points): 8 s on 4 vCPUs (Intel Xeon).", "Together these used 45 vCPU-minutes."]}}